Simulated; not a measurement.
{"formula": "Ba3IrCl2", "space_group": "C2/m", "property": "optical response and colour of a metal", "method": {"name": "r²SCAN+rVV10", "program": "dft", "known_error": "In our tests on 21 metals, its reflectance near 633 nm missed the measured one by 4 percentage points in the median, but by 19 to 28 in copper, TiN and AuAl₂, and in an earlier test by 38 in VN."}, "notes": ["The spectrum is that of independent particles, without local fields or spin–orbit coupling. The free electrons' damping isn't calculated, but taken as 0.1 eV. The transitions between bands are smeared by 0.1 eV, and their lifetimes, which would smooth peaks and dips, are left out.", "A reflectance is a flat surface's at normal incidence, and the colour is that of its mirror reflection in daylight. They and ε are means over polarisations. The film is free-standing and has that mean ε, and the sunlight is AM1.5G. The sphere is far smaller than the wavelength, and a value for a range is a mean over photon energy.", "The lowest plasmon is taken as the first energy at which ε₁ rises through zero with an ε₂ under 2, or under 5 if that zero is sharp. The strongest peak of energy loss can lie far higher. Over 8 eV ε₁ often grazes zero, so the plasmon can be many eV wide, and another zero could have counted. Its energy hasn't been tested against measurement."], "values": {"unscreened_plasma_energy_of_free_electrons_eV": 1.17, "least_unscreened_plasma_energy_over_polarisations_eV": 1.05, "polarisation_of_plasmon_and_onset": "in the direction in which the crystal conducts best", "lowest_plasmon_eV": 10.17, "interband_onset_eV": null, "reflectance_percent": {"450 nm": 36, "550 nm": 29, "633 nm": 26, "650 nm": 25}, "permittivity_at_633_nm": {"ε1": 9.1, "ε2": 2.4}, "interband_ε2": {"0.5 eV": 8.9, "0.75 eV": 3.0, "1 eV": 2.7, "1.25 eV": 1.4, "1.5 eV": 1.4, "2 eV": 2.9, "3 eV": 8.0, "5 eV": 4.4}, "colour_CIELAB": {"L*": 61, "a*": 2, "b*": -8, "C*": 8}, "sunlight_absorbed_by_an_opaque_piece_percent": 74, "daylight_through_a_10_nm_film_percent": 55, "width_of_hyperbolic_range_eV": 0.06, "absorption_of_a_small_sphere_in_water_um2_per_um3": {"400 to 700 nm": 11, "700 to 1350 nm": 4.1}, "mean_interband_ε2_from_800_to_2500_nm": 2.6}, "structure": {"cell": {"a": 7.759, "b": 13.4, "c": 8.033, "beta": 108.7}, "sites": [["Ba", "4i", 0.2824, 0, 0.7772], ["Ba", "8j", 0.2467, 0.3212, 0.7736], ["Ir", "4g", 0, 0.3321, 0], ["Cl", "2a", 0, 0, 0], ["Cl", "2d", 0, 0.5, 0.5], ["Cl", "4h", 0, 0.1575, 0.5]], "relaxed_in": "r²SCAN+rVV10", "starting_structure": "a calculated one from the Alexandria database"}, "ground_state": {"method": "r²SCAN+rVV10", "program": "dft", "energy_above_hull_meV_per_atom": 26, "magnetic_order": "none"}, "notes_on_the_results": {"notes": ["The free electrons' plasma energy is 1.17 eV (1.2 along b, 1.2 at 28° from a and 1.1 at 47° from c). The plasmon is given for light polarised in the direction in which the crystal conducts best. That polarisation's ε₁ first rises through zero at 0.85 eV, but with an ε₂ of 2.7 that is too damped to count as a plasmon. With such a loss a zero counts only if its width is under a fifth of its energy, and this one's width is 0.26 eV, which depends on the assumed damping. The lowest zero that is sharp, or has little loss, is the plasmon at 10.17 eV.", "Up to 8 eV, the mean ε₂ of the transitions between bands has a local peak of 9.8 at 2.8 eV. For light polarised in the direction in which the crystal conducts best, the ε₂ of the transitions between bands is already over 1 at 0.3 eV, the lowest energy that is looked at, so no onset is given. A clear window, in which it stays under 1 just above the plasmon, is looked for only where the plasmon lies under 5 eV.", "Between 0.5 and 5 eV, a small sphere of it in water absorbs with its most prominent peak at 0.76 eV, where its cross-section for each volume is 17 μm² per μm³ and ε is −2.5 + 2.9i for the polarisation that absorbs most. By 5 eV that cross-section has risen further, to 54. The sphere's plasmon needs ε₁ near −3.5 and a small ε₂.", "From 0.70 eV to 0.76 eV the crystal is hyperbolic: ε₁ is negative for one polarisation and positive for another, and in both larger in size than ε₂. The loss matters least at 0.75 eV, where ε is −4.2 + 3.8i at 9° from a and 3.4 + 3.2i nearly perpendicular to the ab plane. Its lower end is set by the positive ε₁, and just beyond it ε is 2.9 + 2.9i at 7° from c. Its upper end is set by the negative ε₁, and just beyond it ε is −3.6 + 3.6i at 7° from a."]}, "run_times": {"this_property": ["r²SCAN+rVV10 single point with independent-particle optics (12 atoms, 180 k-points, 208 bands, k·p interpolation between the k-points): 49 s on 16 vCPUs (AMD EPYC)."]}}